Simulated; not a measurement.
{"formula": "SrMgRu2O8", "space_group": "P-3m1", "property": "magnetic ground state among collinear orders", "method": {"name": "r²SCAN", "program": "dft", "known_error": "On insulators without a U in our tests, it told rightly whether a magnet has a net moment or is an antiferromagnet in 124 of 135, missed measured ordered moments by 0.4 μB on average, and gave an order to 9 of 22 that really have none. Its competing phases and elements may have used any of our builds. Put on one zero, their energies agreed within 0.13 meV per atom in nine of ten, but about one magnetic run in fifty ended in another state."}, "notes": ["The moments are spins alone, and a site's is that within a sphere whose radius is about 0.4 of its atom's shortest bond. That holds only a third to three quarters of a 4d or 5d ion's spin.", "A label such as O1 counts that element's sites, in the structure's order."], "caution": "Some of these results are doubtful; see the notes after them.", "structure": {"cell": {"a": 5.657, "c": 6.851}, "sites": [["Sr", "1a", 0, 0, 0], ["Mg", "1b", 0, 0, 0.5], ["Ru", "2d", "1/3", "2/3", 0.2375], ["O", "2d", "1/3", "2/3", 0.9815], ["O", "6i", 0.1587, 0.8413, 0.3034]], "relaxed_in": "r²SCAN", "starting_structure": "a calculated one from the Alexandria database"}, "values": {"magnetic_order": "antiferromagnetic", "kind_of_order_is_decided_in_this_method": true, "net_moment_μB_per_formula_unit": 0.0, "site_moments_μB": {"Ru": [0.78, -0.78], "O1": [0.26, -0.26], "O2": [0.14, -0.14]}, "list_of_orders": [{"order": "the ground state's order (spins opposed in 1/3 of the Ru–Ru pairs at 4.61 Å and 2/3 at 4.86 Å)", "energy_meV_per_magnetic_atom": -10.0}, {"order": "spins opposed in 1/3 of the Ru–Ru pairs at 4.61 Å and 1/3 at 4.86 Å", "energy_meV_per_magnetic_atom": -9.1}, {"order": "spins opposed in 2/3 of the Ru–Ru pairs at 4.61 Å and 2/3 at 4.86 Å", "energy_meV_per_magnetic_atom": -8.7}, {"order": "spins opposed in 2/3 of the Ru–Ru pairs at 4.61 Å and 1/3 at 4.86 Å", "energy_meV_per_magnetic_atom": -7.7}, {"order": "spins opposed in all of the Ru–Ru pairs at 4.61 Å and all at 4.86 Å", "energy_meV_per_magnetic_atom": -6.2}, {"order": "parallel spins", "energy_meV_per_magnetic_atom": 0}]}, "ground_state": {"method": "r²SCAN", "program": "dft", "energy_above_hull_meV_per_atom": 129}, "notes_on_the_results": {"notes": ["By their coarse meshes of k-points, the list's energies can be several meV off.", "Spins are opposed in 1/3 of the Ru–Ru pairs at 4.61 Å and in 2/3 at 4.86 Å. The spins form alternating (101) layers, 4.0 Å apart.", "This is the lowest state found from nine collinear starts. The list's distances and energies, per Ru, are from rougher runs with fewer k-points, on the structure relaxed from parallel spins. With the full k-points, and relaxed only where that promised a gain, this state lies 10.0 meV per Ru below parallel spins. Relaxing this order promised next to no gain, so its structure is the one to which the parallel start relaxed. The list leaves out further states, from −3.7 up.", "Without a U, the gap in r²SCAN of a compound with moments on an open d shell can be several times too narrow.", "The ground state leaves out spin–orbit coupling, which is strong on Ru, and can change or remove the moments, and with them the order and any gap."]}}